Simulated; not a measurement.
{"formula": "BaSrYSbO6", "space_group": "F-43m", "property": "spin–orbit splittings at the band edges", "method": {"name": "r²SCAN with spin–orbit coupling", "program": "dft", "known_error": "In our tests on 11 semiconductors with no atom heavier than tellurium, r²SCAN's split-off energies were typically 5% under the measured ones (in Carrier and Wei, arXiv:cond-mat/0403409), while its gaps are usually too narrow, and its spin splittings have had only one test against measurement (Sakano et al., arXiv:1205.3005)."}, "notes": ["The bands, and so the gap, were made self-consistent with spin–orbit coupling, with no atom moved.", "The remaining notes are on the crystal's structure and ground state.", "The gap in r²SCAN is typically 20 to 30% too narrow, by our tests."], "structure": {"cell": {"a": 8.373}, "sites": [["Ba", "4a", 0, 0, 0], ["Sr", "4b", 0.5, 0.5, 0.5], ["Y", "4c", 0.25, 0.25, 0.25], ["Sb", "4d", 0.75, 0.75, 0.75], ["O", "24g", 0.5135, 0.25, 0.25]], "relaxed_in": "r²SCAN", "starting_structure": "a calculated one from the Materials Project"}, "values": {"r²SCAN_gap_without_the_coupling_eV": 4.69, "r²SCAN_gap_with_the_coupling_eV": 4.69, "valence_top_at": "Γ", "conduction_bottom_at": "Γ", "valence_split_off_energy_eV": 0.018, "valence_spin_splitting_meV": 0, "conduction_spin_splitting_meV": 0, "conduction_spin_splitting_coefficient_α_eV_Å": "under 0.05"}, "ground_state": {"method": "r²SCAN", "program": "dft", "energy_above_hull_meV_per_atom": 27, "magnetic_order": "none"}, "notes_on_the_results": {"notes": ["Without the coupling, the valence edge at Γ is a threefold level. With it, the edge there is fourfold, counting spins, and a twofold level lies 18 meV lower, which is the split-off energy.", "Without the coupling, the conduction edge isn't a threefold level that lies clear of the other bands, so it gets no split-off energy.", "Spins at the valence edge: the band's two branches lie within 1 meV of each other. At Γ the level is fourfold, or nearly, so no one linear coefficient describes it.", "Spins at the conduction edge: the band's two branches lie within 1 meV of each other. Near Γ they have no splitting that is linear in k, or one with a coefficient under 0.05 eV Å.", "The remaining notes are on the crystal's structure and ground state.", "Another structure of this formula, one from the Materials Project in space group P222, lies 12 meV per atom below the crystal."]}, "run_times": {"this_property": ["r²SCAN+SOC single point with band energies (10 atoms, 4×4×4 k-mesh, with a search for the band edges over many further k-points): 12 s on 16 vCPUs (AMD EPYC)."]}}